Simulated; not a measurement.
{"formula": "Y2Rh2ZnAl", "space_group": "Ibam", "property": "Bader charges", "method": {"name": "r²SCAN, with Bader's analysis of the density", "program": "our DFT code", "known_error": "In our tests on over 100 crystals, our DFT code's and VASP's mean charges of an element differed by 0.01 e in the median, and by about 0.3 e at most, in perchlorates, where our DFT code's match a calculation with all the electrons."}, "notes": ["A Bader charge is not an oxidation state: in a salt it's usually smaller, and in an alloy it also counts how the atoms share the space.", "Our own script averages the atoms' charges, and gives any maximum of the density on a bond between two like atoms of a non-metal or metalloid to those atoms.", "Electrons between the atoms, as in an electride, count as an atom's unless the density has a maximum there."], "values": {"mean_charges_e": {"Y": 1.62, "Rh": -2.38, "Zn": -0.04, "Al": 1.56}, "mean_basin_volumes_Å3": {"Y": 16.2, "Rh": 29.9, "Zn": 14.9, "Al": 8.3}}, "structure": {"cell": {"a": 5.659, "b": 14.273, "c": 5.723}, "sites": [["Y", "8j", 0.2358, 0.1703, 0], ["Rh", "8j", 0.2306, 0.3858, 0], ["Zn", "4a", 0, 0, 0.25], ["Al", "4b", 0.5, 0, 0.25]], "relaxed_in": "r²SCAN", "starting_structure": "a calculated one from the Alexandria database"}, "ground_state": {"method": "r²SCAN", "program": "our DFT code", "energy_above_hull_meV_per_atom": 70, "magnetic_order": "none"}, "run_times": {"this_property": ["Our DFT code, r²SCAN single point with Bader charges (12 atoms, 432 k-points): 15 s on 16 vCPUs (AMD EPYC)."]}}